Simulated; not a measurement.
{"formula": "Cs3Ge2Br9", "space_group": "P3m1", "property": "relaxed structure and formation energy", "method": {"name": "r²SCAN+rVV10", "program": "dft"}, "notes": ["A learned potential took the relaxation's first steps, and DFT finished it. No distortion of lower symmetry was looked for, except any that an order of spins or orbitals brings, so the crystal may be unstable against one.", "The hull is built from a list of measured and predicted phases of these elements, in the same method. Most of those were relaxed by a learned potential and then loosely by DFT, which in a few left the potential's cell as it was.", "A label such as Cs1 counts that element's sites, in the structure's order.", "The formation energy is relative to bcc Cs, diamond Ge and solid Br₂."], "caution": "Some of these results are doubtful; see the notes after them.", "values": {"formation_energy_eV_per_atom": -1.291, "energy_above_hull_meV_per_atom": 0, "cohesive_energy_eV_per_atom": 2.99, "band_gap_eV": 0.79, "gap_is_direct": false, "least_direct_gap_eV": 1.09, "density_g_per_cm3": 4.48, "volume_Å3_per_atom": 33.41, "magnetic_order": "none", "dimensions_of_bonding": 3, "is_polar": true, "nearest_neighbours_Å": {"Ge–Br": 2.49, "Cs–Br": 3.76}, "neighbours": {"Cs1": "12 Br (3 at 3.76, 3 at 3.78 and 6 at 3.79 Å) [CsBr₁₂ cuboctahedron]", "Cs2 and Cs3": "12 Br at 3.79 to 3.89 Å [CsBr₁₂ cuboctahedron]", "Ge1": "6 Br (3 at 2.49 and 3 at 3.10 Å) [GeBr₃ trigonal pyramid]", "Ge2": "6 Br (3 at 2.49 and 3 at 2.55 Å) [GeBr₆ octahedron]", "Br1": "2 Ge at 2.55 and 3.10 Å (174° apart) and 4 Cs (1 at 3.78, 2 at 3.80 and 1 at 3.89 Å)", "Br2 and Br3": "1 Ge at 2.49 Å and 4 Cs at 3.76 to 3.86 Å"}, "lowest_mixture_of_other_formulas": [{"formula": "Cs2GeBr6", "space_group": "Fm-3m", "share_of_atoms": 0.643, "formation_energy_eV_per_atom": -1.308, "structure_is_by_analogy": true}, {"formula": "CsGeBr3", "space_group": "R3m", "share_of_atoms": 0.357, "formation_energy_eV_per_atom": -1.239, "structure_is_from": "the Materials Project"}], "energy_above_that_mixture_meV_per_atom": -8}, "structure": {"cell": {"a": 7.578, "c": 9.405}, "sites": [["Cs", "1a", 0, 0, 0], ["Cs", "1b", "1/3", "2/3", 0.3316], ["Cs", "1c", "2/3", "1/3", 0.6627], ["Ge", "1a", 0, 0, 0.4633], ["Ge", "1b", "1/3", "2/3", 0.8417], ["Br", "3d", 0.1765, 0.8235, 0.6826], ["Br", "3d", 0.4901, 0.5099, 0.9903], ["Br", "3d", 0.8366, 0.1634, 0.3287]], "relaxed_in": "r²SCAN+rVV10", "before_relaxation": {"source": "a guess, made by putting other elements into another crystal's structure, and relaxing or resizing it with learned potentials", "space_group": "P3m1", "cell": {"a": 7.687, "c": 9.549}, "sites": [["Cs", "1a", 0, 0, 0], ["Cs", "1b", "1/3", "2/3", 0.3355], ["Cs", "1c", "2/3", "1/3", 0.6645], ["Ge", "1a", 0, 0, 0.461], ["Ge", "1b", "1/3", "2/3", 0.8441], ["Br", "3d", 0.1788, 0.8212, 0.686], ["Br", "3d", 0.4881, 0.5119, 0.9888], ["Br", "3d", 0.8384, 0.1616, 0.3301]]}}, "notes_on_the_results": {"notes": ["Through its 6 Br, each Ge shares corners with 3 Ge (Ge–Br–Ge 174°). That count leaves out Cs.", "Another structure of this formula, one from Alexandria in space group P-3m1, lies 10 meV per atom above the crystal.", "The relaxed crystal is itself among the listed phases, one built by analogy with a form of Cs₃Bi₂Br₉.", "No moments survive from a start with parallel spins.", "The band gap is indirect, from H to A. The least direct gap lies at K.", "At its size, the gap in r²SCAN+rVV10 is typically 20 to 40% too narrow, by our tests, and can be under half the real one."], "on_the_method": {"known_error": "On compounds with a large volume per atom in our tests, it missed measured formation enthalpies by 0.06 eV per atom and volumes by 1.7% on average. Its competing phases and elements may have used any of our builds. Put on one zero, their energies agreed within 0.13 meV per atom in nine of ten, but about one magnetic run in fifty ended in another state."}}, "run_times": {"relaxation_and_ground_state": ["The learned potential PET-MAD, first guess at the structure, which DFT may not use (14 atoms): 11 s on 4 vCPUs (AMD EPYC).", "r²SCAN+rVV10 single point, 2 runs (14 atoms): 23 s (100 k-points) and 27 s (18 k-points, spin-polarised) on 4 vCPUs (Intel Xeon).", "r²SCAN+rVV10 relaxation (14 atoms, 36 k-points, 6 steps): 15 s on 16 vCPUs (Intel Xeon).", "r²SCAN+rVV10 single point with band energies, 2 runs (14 atoms, 4×4×4 k-mesh): 10 s (bands at 12 k-points) and 20 s (bands at 39 k-points) on 16 vCPUs (Intel Xeon).", "Together these used 16 vCPU-minutes."]}}